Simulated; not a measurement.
{"formula": "CsK3Ag2Sb2", "space_group": "Pm", "property": "effective masses", "method": {"name": "r²SCAN+rVV10 without spin–orbit coupling or phonons, as the bare bands' conductivity masses, averaged over each edge's carriers at 300 K", "program": "The DFT code and BoltzTraP2 26.3.1", "known_error": "We have no test on bands as narrow as its holes', whose masses depend strongly on the functional, and whose real carriers often hop as small polarons, while in our tests the electrons' masses of 12 semiconductors were 8% off HSE06's."}, "notes": ["A carrier's mass is the harmonic mean over directions.", "The distance to the next band is the least at one k-point, among the states within 0.1 eV of the edge.", "Spin–orbit coupling on its heavy atoms can change the masses markedly.", "Coordinates of k are in the reciprocal axes of the conventional cell.", "The remaining notes are on the crystal's structure and ground state.", "The gap in r²SCAN+rVV10 is typically 20 to 30% too narrow, by our tests."], "structure": {"cell": {"a": 6.445, "b": 6.278, "c": 7.22, "beta": 104.38}, "sites": [["Cs", "1a", 0, 0, 0], ["K", "1a", 0.3602, 0, 0.6749], ["K", "1b", 0.0959, 0.5, 0.3467], ["K", "1b", 0.7464, 0.5, 0.6769], ["Ag", "2c", 0.5568, 0.2531, 0.1814], ["Sb", "1a", 0.7958, 0, 0.4532], ["Sb", "1b", 0.3142, 0.5, 0.9067]], "relaxed_in": "r²SCAN+rVV10", "starting_structure": "a calculated one from the Open Quantum Materials Database"}, "values": {"electron_mass_mₑ": 0.37, "electron_masses_by_direction_mₑ": {"along b": 0.21, "along [10−1]": 0.57, "at 8° from [101]": 0.63}, "electron_density_of_states_mass_mₑ": 0.4, "effective_density_of_conduction_states_at_300_K_per_cm3": 6.3e+18, "conduction_bottom_at": "Γ", "distance_to_the_next_conduction_band_eV": 0.49, "hole_mass_mₑ": 3.8, "hole_masses_by_direction_mₑ": {"at 4° from the normal to the ab plane": 2.7, "along b": 3.7, "at 4° from a": 6.9}, "hole_density_of_states_mass_mₑ": 9.6, "effective_density_of_valence_states_at_300_K_per_cm3": 7.5e+20, "valence_top_at": "zone-boundary point k = (0.5, 0, −0.5)", "distance_to_the_next_valence_band_eV": 0.08}, "ground_state": {"method": "r²SCAN+rVV10", "program": "dft", "energy_above_hull_meV_per_atom": 15, "magnetic_order": "none"}, "run_times": {"this_property": ["r²SCAN+rVV10 single point with band energies, 6 runs (8 atoms, 36 k-points): from 13 s (bands at 63 k-points) to 35 s (bands at 320 k-points) on 16 vCPUs (Intel Xeon), summing to 2.4 min.", "BoltzTraP2, band interpolation and Boltzmann transport (8 atoms, 5 bands, 722 irreducible k-points): 33 s on 4 vCPUs (AMD EPYC).", "Together these used 40 vCPU-minutes."]}}